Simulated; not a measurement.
{"formula": "Sr6YRh(BO3)6", "space_group": "R-3", "property": "surface energy and band edges", "of": {"face": "(3 1 -4 2)", "termination": "2 O, with O at 0.15 Å beneath it as cut"}, "method": {"name": "r²SCAN on a slab", "program": "dft"}, "notes": ["The cut breaks 17.6 Sr–O (2.55 to 2.87 Å), 2.5 B–O (1.36 to 1.38 Å), 1.3 Rh–O (2.06 Å) and 1.3 Y–O (2.27 Å) bonds per nm², for the two new faces together.", "The slab is bare and stoichiometric. A learned potential (PET-OMat) chose its cut and starting positions, from which r²SCAN relaxed it, with its middle held.", "The remaining notes are on the crystal's structure and ground state.", "In our tests on compounds of Rh, Ir, Pd, Pt or Au with oxygen or a halogen, the gap in r²SCAN was typically 30 to 50% narrower than HSE06's, which may itself be too wide."], "caution": "Some of these results are doubtful; see the notes after them.", "structure": {"cell": {"a": 12.231, "c": 9.116}, "sites": [["Sr", "18f", 0.0427, 0.4708, 0.3034], ["Y", "3a", 0, 0, 0], ["Rh", "3b", 0, 0, 0.5], ["B", "18f", 0.0562, 0.1928, 0.2408], ["O", "18f", 0.0071, 0.2631, 0.1873], ["O", "18f", 0.0322, 0.8726, 0.1534], ["O", "18f", 0.0419, 0.1631, 0.3895]], "relaxed_in": "r²SCAN", "starting_structure": "a calculated one from the Materials Cloud three-dimensional crystals database, as copied in the data set Massive Atomic Diversity", "slab": {"atoms": 256, "thickness_A": 19.8, "surface_cell": {"a": 7.69, "b": 20.74, "gamma": 88.7}}}, "values": {"surface_energy_J_per_m2": null, "ionisation_energy_eV": null, "electron_affinity_eV": null}, "ground_state": {"method": "r²SCAN", "program": "dft", "energy_above_hull_meV_per_atom": 0, "magnetic_order": "none"}, "notes_on_the_results": {"notes": ["More than 3.5 Å below the face, neighbouring atoms move 0.6 Å against each other as the slab relaxes, so it may no longer be a piece of this crystal. So its figures are unreliable, and none is given as a value."], "on_the_method": {"known_error": "None applies, since it gives no value."}}, "run_times": {"this_property": ["The learned potential PET-OMat, first guess at the structure, which DFT may not use (32 atoms): 12 s on 4 vCPUs (AMD EPYC).", "The learned potential PET-OMat, screening and relaxations of candidate slabs, 5 runs: from 10 s (at most 128 atoms) to 21 min (at most 128 atoms, 12 faces) on 16 vCPUs (AMD EPYC), summing to 45 min.", "r²SCAN relaxation in a fixed cell, 8 runs (cell with vacuum): from 1.7 min (160 atoms, 3 k-points, 9 steps) to 4.7 min (192 atoms, 6 k-points, 10 steps) on 16 vCPUs (AMD EPYC), summing to 23 min.", "r²SCAN single point, 19 runs: from 19 s (64 atoms, 24 k-points) to 10 min (192 atoms, 32 k-points, cell with vacuum) on 16 vCPUs, summing to 38 min.", "r²SCAN single point, 2 runs (32 atoms): 20 s (30 k-points) and 23 s (36 k-points) on 4 vCPUs (AMD EPYC).", "r²SCAN single point with band energies, 4 runs (cell with vacuum): from 4.3 min (192 atoms, 6 k-points, bands at 17 k-points) to 4.6 min (192 atoms, 8 k-points, bands at 14 k-points) on 16 vCPUs (AMD EPYC), summing to 18 min.", "r²SCAN single point with band energies (32 atoms, 3×3×3 k-mesh, bands at 1 k-point): 11 s on 4 vCPUs (AMD EPYC).", "HSE06 single point with band energies (32 atoms, 3×3×3 k-mesh, bands at 2 k-points): 26 s on 16 vCPUs (AMD EPYC).", "HSE06 single point, 3 runs (cell with vacuum): from 2.5 min (128 atoms, 2 k-points) to 6.0 min (160 atoms, 2 k-points) on 16 vCPUs (AMD EPYC), summing to 14 min.", "Together these used 37 vCPU-hours.", "These runs were for 6 cuts of its faces together."]}}